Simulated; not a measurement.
{"formula": "Sr(ClO3)2", "space_group": "Fdd2", "property": "Seebeck coefficient against doping and temperature", "of": {"carriers": "electrons"}, "method": {"name": "Boltzmann equation at a constant relaxation time, on r²SCAN's bands with spin–orbit coupling", "program": "The DFT code and BoltzTraP2 26.3.1", "known_error": "In our only tests with gaps over 1 eV in r²SCAN, on three oxides and TiCoSb, whose gaps reach 2.2 eV, it fell short of all 14 measured coefficients, typically by a third."}, "notes": ["BoltzTraP2 interpolated the bands from 63 k-points that symmetry leaves distinct, and misses further points near the edges by about 2 meV.", "Each mass is that of one parabolic band with as many electrons and the same conductivity or Seebeck coefficient.", "The values without an axis are for grains of all orientations side by side.", "While one sign of carrier conducts, the coefficient depends on how the relaxation time changes with energy, and not on its length. The second set of values has scattering in proportion to the density of states, which in doped crystals missed measurements by more, nearly always falling short, and sometimes had the wrong sign.", "Doping only moves the Fermi level in the static crystal's bands, which is crude at 10²¹ per cm³. Phonon drag and polarons are left out, and whether the crystal can be so doped or so heated isn't calculated.", "The remaining notes are on the crystal's structure and ground state.", "The gap in r²SCAN is typically 20 to 30% too narrow, by our tests."], "caution": "Some of these results are doubtful; see the notes after them.", "values": {"net_doping_per_cm3": [1e+18, 1e+19, 1e+20, 1e+21], "seebeck_coefficient_microvolt_per_K": {"300 K": [-654, -456, -263, -100], "600 K": [-742, -544, -346, -158], "900 K": [-783, -585, -387, -191]}, "seebeck_coefficient_with_scattering_by_density_of_states_microvolt_per_K": {"300 K": [-581, -384, -196, -42], "600 K": [-677, -479, -282, -97], "900 K": [-731, -533, -335, -143]}, "seebeck_coefficient_by_axis_microvolt_per_K": {"a": {"300 K": [-659, -462, -268, -99], "600 K": [-748, -550, -353, -166], "900 K": [-793, -594, -396, -202]}, "b": {"300 K": [-652, -454, -261, -106], "600 K": [-744, -546, -349, -161], "900 K": [-785, -587, -388, -193]}, "c": {"300 K": [-649, -451, -258, -93], "600 K": [-729, -530, -333, -141], "900 K": [-764, -566, -368, -170]}}, "conductivity_over_relaxation_time_1e18_per_ohm_m_s": {"300 K": [0.011, 0.11, 1.1, 9.1], "600 K": [0.0079, 0.079, 0.78, 6.6], "900 K": [0.0056, 0.056, 0.55, 4.9]}, "conductivity_over_relaxation_time_by_axis_1e18_per_ohm_m_s": {"a": {"300 K": [0.013, 0.13, 1.3, 11], "600 K": [0.0095, 0.095, 0.94, 8.1], "900 K": [0.007, 0.07, 0.69, 6.2]}, "b": {"300 K": [0.011, 0.11, 1.1, 8.9], "600 K": [0.0079, 0.078, 0.77, 6.7], "900 K": [0.0056, 0.056, 0.55, 4.9]}, "c": {"300 K": [0.0095, 0.095, 0.93, 7.5], "600 K": [0.0064, 0.064, 0.62, 5.1], "900 K": [0.0042, 0.042, 0.41, 3.5]}}, "fermi_level_above_the_conduction_band_bottom_eV": {"300 K": [-0.13, -0.07, 0.0, 0.09], "600 K": [-0.33, -0.21, -0.09, 0.05], "900 K": [-0.55, -0.38, -0.19, 0.0]}, "conductivity_mass_in_electron_masses": {"300 K": [2.5, 2.6, 2.6, 3.1], "600 K": [3.6, 3.6, 3.6, 4.2], "900 K": [5.0, 5.1, 5.1, 5.8]}, "seebeck_mass_in_electron_masses": {"300 K": [3.5, 3.5, 3.5, 3.6], "600 K": [3.4, 3.4, 3.4, 3.3], "900 K": [3.1, 3.1, 3.1, 3.0]}, "highest_power_factor_over_relaxation_time_1e10_W_per_m_K2_s": {"300 K": 10, "600 K": 17, "900 K": 18}, "doping_at_that_power_factor_per_cm3": {"300 K": 4e+20, "600 K": 7e+20, "900 K": 1e+21}, "seebeck_coefficient_at_that_power_factor_microvolt_per_K": {"300 K": -150, "600 K": -182, "900 K": -191}, "gap_of_these_bands_eV": 5.83}, "structure": {"cell": {"a": 11.528, "b": 12.619, "c": 7.466}, "sites": [["Sr", "8a", 0, 0, 0], ["Cl", "16b", 0.0533, 0.2309, 0.6862], ["O", "16b", 0.0116, 0.368, 0.231], ["O", "16b", 0.0407, 0.1927, 0.1297], ["O", "16b", 0.1224, 0.2088, 0.5243]], "relaxed_in": "r²SCAN", "starting_structure": "a calculated one from the Materials Project"}, "ground_state": {"method": "r²SCAN", "program": "dft", "energy_above_hull_meV_per_atom": 115, "magnetic_order": "none"}, "notes_on_the_results": {"notes": ["The bands have a gap of 5.83 eV, against a gap of 5.83 eV without spin–orbit coupling.", "Within 0.3 eV of their bottom, the conduction bands have minima at a point near k = (0.83, 0, 0) (2 valleys, in one spin–orbit branch), at the zone-boundary point k = (1, 0, 0) (one valley, in one spin–orbit branch, 0.01 eV higher) and at the zone-boundary point k = (1, 0, 0) (one valley, 0.02 eV higher). Here k is in the reciprocal axes of the conventional cell. Valleys with a barrier of under 15 meV between them count as one. Where the coupling parts the spins, a valley that is named for a point may lie beside it.", "The highest power factor is sought among the dopings of 10¹⁷ to 10²¹ per cm³ that give the coefficient the carriers' own sign, and leave the Fermi level within 0.5 eV of the gap. At 900 K it is still rising at one of those limits."]}, "run_times": {"this_property": ["r²SCAN+SOC single point with band energies, 2 runs (18 atoms, 32 k-points): 39 s (bands at 40 k-points) and 56 s (bands at 63 k-points) on 16 vCPUs (Intel Xeon).", "BoltzTraP2, band interpolation and Boltzmann transport (18 atoms, 36 bands, 63 irreducible k-points): 12 s on 4 vCPUs (AMD EPYC).", "BoltzTraP2, band interpolation and search for valleys (18 atoms, 36 bands, 63 irreducible k-points): 4 s on 4 vCPUs (AMD EPYC).", "Together these used 26 vCPU-minutes."]}}